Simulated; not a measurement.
{"formula": "NiTa4S8", "space_group": "P-3m1", "property": "band gap", "method": {"name": "HSE06, without phonons or spin–orbit coupling", "program": "dft", "known_error": "In our tests HSE06 left no gap in two magnets that are measured to have one of about 1 eV or more."}, "notes": ["The calculation keeps the crystal's symmetry, so it could miss a gap that needs orbitals or charges to order, or atoms to pair.", "Spin–orbit coupling, which is left out, can open a gap in a partly filled 4d or 5d shell.", "The remaining notes are on the crystal's structure and ground state.", "Without a U, r²SCAN+rVV10 can turn an insulating sulfide or selenide with moments into a metal, as r²SCAN did GaV₄S₈ in our tests, though most such metals had no gap in HSE06 either.", "r²SCAN+rVV10 can give a metal moments that are too large, or that the real one lacks, and can choose the wrong order."], "caution": "The crystal's structure or ground state is in some doubt; see the notes after the results.", "values": {"band_gap_eV": 0.0}, "structure": {"cell": {"a": 3.33, "c": 24.21}, "sites": [["Ni", "1a", 0, 0, 0], ["Ta", "2c", 0, 0, 0.123], ["Ta", "2c", 0, 0, 0.374], ["S", "2d", "1/3", "2/3", 0.0576], ["S", "2d", "1/3", "2/3", 0.1865], ["S", "2d", "1/3", "2/3", 0.5618], ["S", "2d", "1/3", "2/3", 0.6903]], "relaxed_in": "r²SCAN+rVV10", "starting_structure": "a calculated one from the Materials Project"}, "ground_state": {"method": "r²SCAN+rVV10", "program": "dft", "energy_above_hull_meV_per_atom": 65, "band_gap_eV": 0.0, "band_gap_with_spin_orbit_eV": 0.0, "magnetic_order": "antiferromagnetic"}, "notes_on_the_results": {"notes": ["The valence and conduction bands overlap, by at least 0.21 eV.", "The remaining notes are on the crystal's structure and ground state.", "The crystal lies 65 meV per atom above another structure of this formula, one built by analogy with a form of NiNb₄S₈, in space group P6_3/mmc.", "In its magnetic order, a distortion shifts atoms by up to 0.06 Å, which is averaged out in the structure that is given."]}, "run_times": {"this_property": ["HSE06 single point with band energies, 2 runs (52 atoms, 10 k-points, bands at 3 k-points, spin-polarised): 2.2 to 3.8 min each on 32 vCPUs (Intel Xeon).", "PBEsol+U single point, 5 runs (52 atoms, 6 k-points, spin-polarised): 44 to 80 s each on 4 vCPUs (Intel Xeon), summing to 4.4 min.", "PBEsol+U search for the lowest filling of the orbitals (52 atoms, 6 k-points, spin-polarised, light settings): 20 min on 16 vCPUs (Intel Xeon).", "Together these used 8.9 vCPU-hours."]}}